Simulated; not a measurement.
{"formula": "La2GaSi3", "space_group": "Pmm2", "property": "electric field gradients and quadrupole couplings", "method": {"name": "r²SCAN", "program": "dft", "known_error": "In our tests on 74 crystals, 83 quadrupole couplings of various elements lay typically 10% from the measured ones, and within 25% four times in five, though small ones can be far off."}, "notes": ["The gradients are for atoms at rest. Vzz is the tensor's principal value of largest size. A coupling is the size of eQVzz/h, for the isotope's tabulated quadrupole moment Q (Stone, IAEA, INDC(NDS)-0833, 2021). A site's number counts its element's sites in the structure's order."], "values": {"sites": {"La1": {"Vzz_1e21_V_per_m2": -3.0, "asymmetry": 0.43, "isotope": "139La", "quadrupole_coupling_size_MHz": 14.9, "highest_NQR_line_MHz": 3.14}, "La2": {"Vzz_1e21_V_per_m2": 2.88, "asymmetry": 0.09, "isotope": "139La", "quadrupole_coupling_size_MHz": 14.3, "highest_NQR_line_MHz": 3.07}, "Ga": {"Vzz_1e21_V_per_m2": -2.7, "asymmetry": 0.02, "Vzz_axis": "along b", "isotope": "69Ga", "quadrupole_coupling_size_MHz": 11.2, "highest_NQR_line_MHz": 5.59}, "Si1": {"Vzz_1e21_V_per_m2": -2.78, "asymmetry": 0.67}, "Si2": {"Vzz_1e21_V_per_m2": -2.93, "asymmetry": 0.38}, "Si3": {"Vzz_1e21_V_per_m2": -2.97, "asymmetry": 0.28}}}, "structure": {"cell": {"a": 4.199, "b": 4.444, "c": 7.109}, "sites": [["La", "1a", 0, 0, 0], ["La", "1c", 0.5, 0, 0.4884], ["Ga", "1b", 0, 0.5, 0.6605], ["Si", "1b", 0, 0.5, 0.3211], ["Si", "1d", 0.5, 0.5, 0.1663], ["Si", "1d", 0.5, 0.5, 0.8332]], "relaxed_in": "r²SCAN", "starting_structure": "a calculated one from the Alexandria database"}, "ground_state": {"method": "r²SCAN", "program": "dft", "energy_above_hull_meV_per_atom": 27, "magnetic_order": "none"}, "notes_on_the_results": {"notes": ["By Löwdin's projections, Ga's p orbital along the axis of Vzz holds 0.89 electrons, and the two across it 0.73 each on average. These counts move charge from anions to cations, so they compare only between sites with like neighbours, and to about 0.03 electron. In our tests an imbalance of under 0.2 electron followed the gradient poorly.", "At La1, La2, Si1, Si2 and Si3, a coarser mesh of k-points may change the gradient by up to a quarter, or by 0.04 × 10²¹ V/m² where it is small."]}, "run_times": {"this_property": ["r²SCAN single point with electric field gradients (6 atoms, 2,912 k-points): 17 s on 16 vCPUs (AMD EPYC).", "r²SCAN single point with electric field gradients (6 atoms, 1,344 k-points): 39 s on 4 vCPUs (AMD EPYC).", "r²SCAN single point (6 atoms, 640 k-points): 31 s on 4 vCPUs (AMD EPYC).", "Together these used 9.2 vCPU-minutes."]}}